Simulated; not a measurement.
{"formula": "NaIF4", "space_group": "I4/mcm", "property": "spin–orbit splittings at the band edges", "method": {"name": "r²SCAN with spin–orbit coupling", "program": "dft", "known_error": "In our tests on 11 semiconductors with no atom heavier than tellurium, r²SCAN's split-off energies were typically 5% under the measured ones (in Carrier and Wei, arXiv:cond-mat/0403409), while its gaps are usually too narrow, and its spin splittings have had only one test against measurement (Sakano et al., arXiv:1205.3005)."}, "notes": ["The bands, and so the gap, were made self-consistent with spin–orbit coupling, with no atom moved.", "The crystal has an inversion, which with time reversal keeps every level twofold, so no band's spins are split.", "Coordinates of k are in the reciprocal axes of the conventional cell.", "The remaining notes are on the crystal's structure and ground state.", "The gap of a halide in r²SCAN is typically 25 to 35% too narrow, by our tests.", "With spin–orbit coupling a gap in r²SCAN is usually too narrow, so it needn't be nearer the real one than the gap without."], "values": {"r²SCAN_gap_without_the_coupling_eV": 3.25, "r²SCAN_gap_with_the_coupling_eV": 3.11, "valence_top_at": "zone-boundary point k = (0, 0, 1)", "conduction_bottom_at": "zone-boundary point k = (0, 0, 1)", "valence_spin_splitting_meV": 0, "valence_spin_splitting_coefficient_α_eV_Å": 0, "conduction_split_off_energy_eV": 0.48, "conduction_spin_splitting_meV": 0, "conduction_spin_splitting_coefficient_α_eV_Å": 0}, "structure": {"cell": {"a": 5.896, "c": 10.838}, "sites": [["Na", "4a", 0, 0, 0.25], ["I", "4d", 0, 0.5, 0], ["F", "16l", 0.168, 0.668, 0.1379]], "relaxed_in": "r²SCAN", "starting_structure": "a calculated one, made by putting other elements into a structure from the Materials Project or the Crystallography Open Database and relaxing it with the learned potential PET-OMat"}, "ground_state": {"method": "r²SCAN", "program": "dft", "energy_above_hull_meV_per_atom": 36, "magnetic_order": "none"}, "notes_on_the_results": {"notes": ["Without the coupling, the conduction edge at the zone-boundary point k = (0, 0, 1) has three levels within 216 meV. With it, the second pair of levels there lies 449 meV higher than the first, and the third 586 meV higher. That fits one threefold level which the crystal field has split, with a split-off energy of 482 meV, though the levels' orbitals weren't examined.", "Without the coupling, the valence edge isn't a threefold level that lies clear of the other bands, so it gets no split-off energy."]}, "run_times": {"this_property": ["r²SCAN+SOC single point with band energies (12 atoms, 75 k-points, with a search for the band edges over many further k-points): 13 s on 16 vCPUs (Intel Xeon)."]}}